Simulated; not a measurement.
{"formula": "Zr2FeSi2", "space_group": "Immm", "property": "altermagnetism and spin splitting", "method": {"name": "r²SCAN", "program": "dft", "known_error": "Its classing of a given order agreed with a second analysis for all 137 antiferromagnets in our tests, so it is as sure as the calculated order and structure."}, "notes": ["The remaining notes are on the crystal's structure and ground state.", "r²SCAN puts the magnetic metals Cr, Fe and Co too low in energy beside many of their compounds, so one that has been made can seem unstable, most of all where that element is among its competing phases.", "r²SCAN can give a metal moments that are too large, or that the real one lacks, and can choose the wrong order."], "caution": "The crystal's structure or ground state is in some doubt; see the notes after the results.", "values": {"is_altermagnet": false, "largest_spin_moment_within_a_sphere_μB": 2.31}, "structure": {"cell": {"a": 3.787, "b": 5.274, "c": 8.156}, "sites": [["Zr", "4i", 0, 0, 0.294], ["Fe", "2b", 0, 0.5, 0.5], ["Si", "4g", 0, 0.2676, 0]], "relaxed_in": "r²SCAN", "starting_structure": "a calculated one from the Alexandria database"}, "ground_state": {"method": "r²SCAN", "program": "dft", "energy_above_hull_meV_per_atom": 29, "magnetic_order": "antiferromagnetic"}, "notes_on_the_results": {"notes": ["In the calculated order, spins are opposed in all of the Fe–Fe pairs at 3.79 Å and in half at 5.21 Å. The real crystal's pattern can be another.", "It isn't an altermagnet, since a translation takes one spin's atoms to the other's, which makes the two spins' bands the same at every k-point. None of the orders that were searched is one.", "The remaining notes are on the crystal's structure and ground state.", "Another structure of this formula, one built by analogy with a form of Zr₂CoSi₂, in space group C2/m, lies 16 meV per atom below the crystal."]}}